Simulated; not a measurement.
{"formula": "Sr6FeN5", "space_group": "P6_3/mcm", "property": "refractive index and optical absorption", "method": {"name": "r²SCAN by independent particles, moved to HSE06's gap, without excitons, local fields, phonons or spin–orbit coupling", "program": "dft", "known_error": "We have no test on magnets, and in our tests on 54 other crystals with direct gaps over 1.2 eV, it missed the refractive index measured below the gap by 3% on average."}, "notes": ["HSE06 can open a false gap in a magnetic chalcogenide, pnictide or intermetallic compound of V, Cr, Fe, Co or Ni that is really a metal, or make a real gap far too wide: in one of our tests three times the measured one.", "The onsets share the error of HSE06's gap. In our tests on 44 magnetic insulators of 3d metals, HSE06 missed the measured gap, mostly an edge of absorption, by 0.7 eV on average, and was usually too wide.", "The remaining notes are on the crystal's structure and ground state.", "r²SCAN can choose the wrong magnetic order, or give one to a crystal that really has none."], "caution": "Some of these results are doubtful; see the notes after them.", "values": {"refractive_index_at_long_wavelengths": 2.5, "electronic_permittivity": 6.26, "refractive_index_at_589_nm": 2.44, "refractive_index_at_589_nm_by_polarisation": {"across c": 2.42, "along c": 2.47}, "birefringence_at_long_wavelengths": 0.301, "birefringence_at_589_nm": 0.101, "abbe_number": null, "onset_of_direct_absorption_at_1_per_μm_eV": 1.22, "onset_above_band_gap_eV": 0.0, "onset_of_direct_absorption_at_10_per_μm_eV": 1.27, "direct_absorption_at_589_nm_per_μm": 3.2, "efficiency_of_an_ideal_solar_cell_0.5_μm_thick_by_direct_absorption_percent": 30.1}, "structure": {"cell": {"a": 6.606, "c": 13.06}, "sites": [["Sr", "12k", 0.3975, 0, 0.1221], ["Fe", "2a", 0, 0, 0.25], ["N", "4d", "1/3", "2/3", 0], ["N", "6g", 0.727, 0, 0.25]], "relaxed_in": "r²SCAN", "starting_structure": "a guess, made by putting other elements into another crystal's structure, and relaxing or resizing it with learned potentials"}, "ground_state": {"method": "r²SCAN", "program": "dft", "energy_above_hull_meV_per_atom": 19, "magnetic_order": "antiferromagnetic", "kind_of_order_is_decided_in_this_method": false}, "notes_on_the_results": {"notes": ["Every transition is moved up by 0.75 eV, which makes the least direct gap 1.22 eV, as in HSE06. That is also its band gap. The calculated cell, of 48 atoms, is nearly 2 copies of a smaller one, whose bands it folds together, so the least direct gap here may be an indirect gap of that smaller cell.", "The transition across r²SCAN's least direct gap is weak: its Kane energy 2|p|²/m is 0.04 eV, as a mean over polarisations (0.06 across c and 0.00 along c). The first transition at that point whose mean Kane energy is 1 eV or more lies 2.63 eV higher. But absorption is strong just above that gap, so the transition across the least direct gap doesn't describe the edge.", "Some polarisation reaches 1 per μm at 1.22 eV, and at 1.71 eV all of them do, a spread of 0.49 eV. By axis, it is first reached at 1.22 eV across c and 1.66 eV along c. In between, the strongest absorption falls back to 0.87 per μm, at 1.60 eV.", "Up to 8 eV, the mean ε₂, smoothed by 0.1 eV, has 5 peaks, of which the lowest in energy and the most prominent are 4.9 at 1.3 eV, 5.2 at 3.1 eV, 6.8 at 5.0 eV and 3.9 at 7.6 eV.", "Light of 589 nm lies above the direct gap, so the index there is the real part of a complex one, which we haven't tested and which can change fast with the wavelength. The mean index rises by 0.2939 from 656 to 486 nm, for an Abbe number of 4.9, which doesn't count, since the crystal absorbs at or near those wavelengths.", "Sunlight (AM1.5G) offers 39.0 mA/cm² above the band gap of 1.22 eV, of which a film 500 nm thick on a mirror, with no reflection at its front, absorbs 35.4. With only the radiative loss of a perfect absorber with that gap, a film's efficiency would be 30.1%. That is as uncertain as the absorption near the edge.", "The shift exceeds the gap that it corrects, so the strength of the absorption near the edge is uncertain. Where that absorption is strong, the index is uncertain too, even at long wavelengths. In a magnet one shift for all transitions is crude, and those within an ion's own shell, which colour many such crystals, are missing. Its magnetic order, with its orbitals, has less symmetry than the given structure, and so adds to any difference between polarisations. Domains, or warmth, would average that part out.", "The order of its spins splits polarisations that the given structure makes alike, so the spread of the onsets is unsure, and the birefringence may owe something to that order.", "The remaining notes are on the crystal's structure and ground state.", "A distortion to a lower symmetry shifts atoms by up to 0.09 Å, which is averaged out in the structure that is given.", "Without a U, the gap in r²SCAN of a compound with moments on an open d shell can be several times too narrow."]}, "run_times": {"this_property": ["HSE06 single point with band energies (48 atoms, 8 k-points, bands at 6 k-points, spin-polarised): 3.0 min on 32 vCPUs (AMD EPYC).", "r²SCAN single point with independent-particle optics (48 atoms, 48 k-points, 24-point k-mesh for the optics, 529 bands, k·p interpolation between the k-points, spin-polarised): 6.8 min on 16 vCPUs (AMD EPYC).", "r²SCAN single point with independent-particle optics (48 atoms, 48 k-points, 1 k-point for the optics, 198 empty bands, spin-polarised): 8.4 min on 16 vCPUs (AMD EPYC).", "Together these used 5.7 vCPU-hours."]}}